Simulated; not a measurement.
{"property": "core-level binding energies and their shifts (XPS)", "surface": "bare β-Si₃N₄(10-10)", "species": "AlMe3 (trimethylaluminium), after a reaction on the surface. It is split into CH3Al (bonded to the surface's N) and 2 × CH3 (bonded to the surface's Si). Within the adsorbate 2 Al–C bonds opened. Within the slab 3 Si–N bonds opened and 2 Si–N bonds formed.", "structure_from": "r²SCAN+rVV10 in our DFT code relaxed it, after a search with a learned potential. That search was for the whole adsorbate and met this product on the way, so other products may lie lower, and the barrier to it wasn't calculated. In that functional it lies at -8.30 eV from the clean slab and the free adsorbate.", "series": ["Core levels of the products of the adsorption of the methylaluminium chlorides on bare β-Si₃N₄(10-10), changing the number of Cl", "Core levels of the products of the adsorption of compounds of Al on bare β-Si₃N₄(10-10), changing the ligands", "Core levels of the products of the adsorption of the compounds MMe3 on bare β-Si₃N₄(10-10), changing the central atom M"], "slab": "The slab was cut from the bulk crystal, with six planes of Si. Its lowest layers are held at the bulk's places, and their cut bonds are capped with H. Its top was annealed with the learned potential PET-MAD-S 1.6, and r²SCAN+rVV10 then chose among several forms. Here its cell has 36 Si, 48 N, 21 H, Al and 3 C in all, on 1.32 nm², which makes 0.76 of the added species per nm². This is the cleaved face, on which half of the threefold Si atoms have sunk towards a fourth N. It has states in the gap.", "definition": "A binding energy is the energy that takes one electron out of that atom's core shell, with the other electrons relaxed and the nuclei held, as in the main line of an X-ray photoelectron spectrum (XPS). It counts from the clean face's vacuum level, with the substrate's own lines held where they are on the clean face, as spectra are aligned in practice. A measured spectrum counts from the sample's Fermi level, and so lies several eV lower, so it's the distances between the lines here, the substrate's included, that compare with one. A shift is this line less the other, so that a positive one is a higher binding energy. Its initial-state part is the change in the depth of the shell's Kohn–Sham level without a hole, and its final-state part is the rest, which is negative where the hole is better screened. Satellites, multiplets and vibrations are left out.", "method": "Plane-wave PAW DFT in VASP 6.6.1, in r²SCAN, HSE06 and PBEsol, all on that one structure, with a cutoff of 450 eV, real-space projectors, Gaussian smearing of 0.05 eV, the Γ point, and the Coulomb kernel cut off across the vacuum. The PAW files are Si_GW, N_GW, H, Al_GW and C. Each energy is the difference of two self-consistent total energies, with and without the hole (ΔSCF). The hole is spherical and has no spin, and the rest of the core is frozen. The runs have no spin. The electron leaves the slab. Our own classical correction turns the thin slab, with a hole in every cell, into a thick solid with one hole. It treats the hole as a charge in a layered dielectric (after Komsa and Pasquarello, Phys. Rev. Lett. 110, 095505, 2013), whose permittivity is the slab's own answer to a field in r²SCAN. With a hole the bands' fillings are held, with few or no empty bands, so VASP's warnings of too few bands and of their order are expected. The energy is minimised until a step gains under 3 meV, or for at most 16 steps (twice, if those still gain over 30), in PBEsol from the ground state's orbitals, and then in each other functional from the last one's. That aims at the state which grows out of the ground state, though where the hole pulls an empty level down, electrons can drift into it. Charges are Bader's, from critic2, and count the hole's own. They're only a rough guide to a shift, since a hole makes its atom's basin swell, and the border between two atoms of one element moves easily. So a species' gain of Bader electrons overstates what the hole draws from the slab, most of all where its atom is bonded to the surface. A bond here is a distance within about 0.4 Å of the sum of two covalent radii. For H that is 0.3 Å, so a line's fragment may be named without an H that bridges to the surface.", "scale": "The calculation gives only differences, so each functional is made to match one measured line of each element, which no shift depends on: Al 2p3/2 at 72.7 eV from the Fermi level in aluminium (as given by Preobrajenski et al., 2021), with HSE06 made to match r²SCAN on AlCl3 gas instead; C 1s at 290.84 eV in CH4 gas (as given by Wang and Chong, 2025); N 1s at 405.52 eV in NH3 gas (as given by Jana and Herbert, 2023); Si 2p3/2 at 107.1 eV in SiH4 gas (our estimate from the 107.3 eV that Ozaki et al., 2016 give for Si 2p, which we take for the doublet's centre). ", "known_errors": "Our lab check was on OH, water and small molecules on oxides, half of them on TiO₂. r²SCAN missed 14 measured shifts between two lines of one element in one sample by 0.30 eV on average, or 11% of their mean size (HSE06 by 0.31 eV and PBEsol by 0.29 eV), and by 1.1 at most, and had the right sign in 14 of the 14 of 0.2 eV or more. It missed 4 distances between lines of unlike elements by 0.34 eV on average, or 0.16% (HSE06 by 0.26 eV and PBEsol by 0.53 eV), and by 0.5 at most. That met our own marks. It had no case like this one, with such a species on this sort of substrate, so these values' errors may be larger. The scale of Al is set in a metallic crystal, and carries over to other materials less well. On such scales r²SCAN's binding energies of gases were off from measurements by -0.1 to +0.1 eV for Sn, -1.2 to -0.3 eV for Ti, -1.1 to -0.3 eV for Cr, +0.3 to +0.4 eV for Fe and +0.2 to +0.9 eV for Co (at most 0.3%), and no other element was tested. A distance between such a line and another element's has that error too, and shifts between like compounds should be surer. On the molecules by which we chose the PAW files, r²SCAN's shifts differed on average from those of all-electron PySCF, whose whole core relaxes, by 0.15 eV for Al (6%; 6 molecules; 0.09 eV in the final-state part alone), 0.05 eV for C (1%; 10 molecules; 0.03 eV in the final-state part alone), 0.04 eV for N (1%; 8 molecules; 0.02 eV in the final-state part alone) and 0.18 eV for Si (7%; 6 molecules; 0.11 eV in the final-state part alone). In tests on a few insulators and semiconductors, a line moved by 0.03 eV on average and 0.16 at most with the holes twice as far apart, at the same coverage (21 holes, in PBEsol); by 0.03 eV on average and 0.10 at most with a thicker slab (9 holes, in PBEsol); by 0.01 eV on average and 0.08 at most with a finer k-mesh (15 holes, in PBEsol); by 0.03 eV on average and 0.13 at most with a cutoff of 600 eV and exact projectors (9 holes, in r²SCAN). Between our thin slabs of one compound, the distance of the substrate's own lines from each other varies by up to about 0.4 eV (0.7 in SrTiO₃). No shift of a surface species from a free molecule was checked against measurements, and such a one also has the error of the face's vacuum level. The lines are for this coverage, and include the field of the species in the other cells. In three PBEsol tests outside metals, a quarter of the coverage moved a line by 0.14 to 0.37 eV, or 14 to 27% of the species' change to the vacuum level. A line also depends on its structure: bonds 0.02 Å shorter moved one molecule's Hf 4f by 0.22 eV.", "not_calculated": "The lines of 3 further sorts of atom in or beside the species.", "substrate": {"about": "Its own lines are of a hole on one atom near the clean slab's middle, which is only 2 Å under its outermost atoms, moved by their initial-state shifts to the mean of that element's atoms there.", "binding_energy_eV": {"Si 2p3/2": {"r²SCAN": 107.39, "HSE06": 107.44, "PBEsol": 107.27}, "N 1s": {"r²SCAN": 403.51, "HSE06": 403.59, "PBEsol": 403.66}}, "standard_deviation_of_those_atoms'_levels_in_r²SCAN_eV": {"Si": 0.34, "N": 0.62}, "electronic_permittivity_in_the_slab's_middle_in_r²SCAN": 4.0, "change_of_the_vacuum_level_from_the_clean_face's_in_r²SCAN_eV": -0.79}, "lines": [{"line": "Al 2p3/2", "atom": "Al1", "which_is": "Al in CH3Al, bonded to C, and to 3 N of the surface", "atoms_like_it_with_itself": 1, "bond_lengths_ang": {"C": [1.93], "surface N": [1.84, 1.84, 2.2]}, "height_over_the_clean_face's_outermost_heavy_atom_ang": 1.1, "binding_energy_eV": {"r²SCAN": 79.61, "HSE06": 79.57, "PBEsol": 79.49}, "shifts": [{"from": "free AlMe3's Al bonded to 3 C", "eV": {"r²SCAN": 0.27, "HSE06": 0.27, "PBEsol": 0.17}, "initial-state_part_in_r²SCAN_eV": 1.76, "final-state_part_in_r²SCAN_eV": -1.49}], "in_r²SCAN": {"bader_charge_without_and_with_the_hole_e": [2.34, 2.53], "species'_gain_of_bader_electrons_with_the_hole": 0.46, "correction_for_the_hole's_images_already_included_eV": 2.12}}, {"line": "C 1s", "atom": "C2", "which_is": "C in CH3, bonded to 3 H, and to Si of the surface", "atoms_like_it_with_itself": 2, "bond_lengths_ang": {"H": [1.09, 1.09, 1.09], "surface Si": [1.84]}, "height_over_the_clean_face's_outermost_heavy_atom_ang": 2.4, "binding_energy_eV": {"r²SCAN": 290.11, "HSE06": 290.16, "PBEsol": 290.17}, "shifts": [{"from": "free AlMe3's C bonded to 3 H and Al", "eV": {"r²SCAN": 0.66, "HSE06": 0.68, "PBEsol": 0.63}, "initial-state_part_in_r²SCAN_eV": 1.68, "final-state_part_in_r²SCAN_eV": -1.02}], "in_r²SCAN": {"bader_charge_without_and_with_the_hole_e": [-0.81, -1.43], "species'_gain_of_bader_electrons_with_the_hole": 0.21, "range_of_the_like_atoms'_initial-state_shifts_from_this_one_eV": [0.0, 0.12], "correction_for_the_hole's_images_already_included_eV": 2.3}}, {"line": "C 1s", "atom": "C3", "which_is": "C in CH3Al, bonded to 3 H and Al", "atoms_like_it_with_itself": 1, "bond_lengths_ang": {"H": [1.09, 1.09, 1.09], "Al": [1.93]}, "height_over_the_clean_face's_outermost_heavy_atom_ang": 3.0, "binding_energy_eV": {"r²SCAN": 289.77, "HSE06": 289.83, "PBEsol": 289.86}, "shifts": [{"from": "free AlMe3's C bonded to 3 H and Al", "eV": {"r²SCAN": 0.32, "HSE06": 0.35, "PBEsol": 0.32}, "initial-state_part_in_r²SCAN_eV": 1.34, "final-state_part_in_r²SCAN_eV": -1.02}], "in_r²SCAN": {"bader_charge_without_and_with_the_hole_e": [-0.79, -1.39], "species'_gain_of_bader_electrons_with_the_hole": 0.17, "correction_for_the_hole's_images_already_included_eV": 2.42}}, {"line": "N 1s", "atom": "N4", "which_is": "surface N bonded to 3 Si, and to Al of the species", "atoms_like_it_with_itself": 1, "bond_lengths_ang": {"Si": [1.79, 1.8, 1.8], "species Al": [2.2]}, "height_over_the_clean_face's_outermost_heavy_atom_ang": -0.1, "binding_energy_eV": {"r²SCAN": 404.18, "HSE06": 404.28, "PBEsol": 404.3}, "shifts": [{"from": "the substrate's own line", "eV": {"r²SCAN": 0.67, "HSE06": 0.69, "PBEsol": 0.64}, "initial-state_part_in_r²SCAN_eV": 0.73, "final-state_part_in_r²SCAN_eV": -0.06}], "in_r²SCAN": {"bader_charge_without_and_with_the_hole_e": [-2.34, -1.75], "correction_for_the_hole's_images_already_included_eV": 1.99}}, {"line": "Si 2p3/2", "atom": "Si5", "which_is": "surface Si bonded to 3 N, and to C of the species", "atoms_like_it_with_itself": 2, "bond_lengths_ang": {"N": [1.72, 1.72, 1.79], "species C": [1.84]}, "height_over_the_clean_face's_outermost_heavy_atom_ang": 0.5, "binding_energy_eV": {"r²SCAN": 107.52, "HSE06": 107.58, "PBEsol": 107.43}, "shifts": [{"from": "the substrate's own line", "eV": {"r²SCAN": 0.13, "HSE06": 0.14, "PBEsol": 0.16}, "initial-state_part_in_r²SCAN_eV": -0.04, "final-state_part_in_r²SCAN_eV": 0.17}], "in_r²SCAN": {"bader_charge_without_and_with_the_hole_e": [3.02, 2.73], "range_of_the_like_atoms'_initial-state_shifts_from_this_one_eV": [0.0, 0.06], "correction_for_the_hole's_images_already_included_eV": 2.06}}, {"line": "N 1s", "atom": "N6", "which_is": "surface N bonded to 2 Si, and to Al of the species", "atoms_like_it_with_itself": 2, "bond_lengths_ang": {"Si": [1.69, 1.69], "species Al": [1.84]}, "height_over_the_clean_face's_outermost_heavy_atom_ang": 0.0, "binding_energy_eV": {"r²SCAN": 402.54, "HSE06": 402.6, "PBEsol": 402.72}, "shifts": [{"from": "the substrate's own line", "eV": {"r²SCAN": -0.97, "HSE06": -0.99, "PBEsol": -0.94}, "initial-state_part_in_r²SCAN_eV": -1.07, "final-state_part_in_r²SCAN_eV": 0.1}], "in_r²SCAN": {"bader_charge_without_and_with_the_hole_e": [-2.3, -1.71], "correction_for_the_hole's_images_already_included_eV": 1.98}}, {"line": "N 1s", "atom": "N7", "which_is": "surface N bonded to 3 Si", "atoms_like_it_with_itself": 1, "bond_lengths_ang": {"Si": [1.71, 1.74, 1.74]}, "height_over_the_clean_face's_outermost_heavy_atom_ang": -2.1, "binding_energy_eV": {"r²SCAN": 402.76, "HSE06": 402.8, "PBEsol": 402.91}, "shifts": [{"from": "the substrate's own line", "eV": {"r²SCAN": -0.76, "HSE06": -0.79, "PBEsol": -0.75}, "initial-state_part_in_r²SCAN_eV": -0.72, "final-state_part_in_r²SCAN_eV": -0.04}], "in_r²SCAN": {"bader_charge_without_and_with_the_hole_e": [-2.33, -1.75], "correction_for_the_hole's_images_already_included_eV": 1.87}}, {"line": "N 1s", "atom": "N8", "which_is": "surface N bonded to 3 Si", "atoms_like_it_with_itself": 2, "bond_lengths_ang": {"Si": [1.74, 1.75, 1.77]}, "height_over_the_clean_face's_outermost_heavy_atom_ang": -2.0, "binding_energy_eV": {"r²SCAN": 403.38, "HSE06": 403.46, "PBEsol": 403.51}, "shifts": [{"from": "the substrate's own line", "eV": {"r²SCAN": -0.14, "HSE06": -0.13, "PBEsol": -0.15}, "initial-state_part_in_r²SCAN_eV": -0.01, "final-state_part_in_r²SCAN_eV": -0.13}], "in_r²SCAN": {"bader_charge_without_and_with_the_hole_e": [-2.32, -1.74], "correction_for_the_hole's_images_already_included_eV": 1.88}}], "agreement_of_the_functionals": {"shifts_whose_sign_they_agree_on": 8, "shifts_whose_sign_they_disagree_on": 0, "their_mean_span": "0.04 eV, or 9% of the shifts' mean size"}, "clean_face's_top_atoms'_binding_energies_in_r²SCAN_eV": ["N bonded to 2 Si, 0.0 Å deep: 400.91", "Si bonded to 3 N, 0.1 Å deep: 108.28", "N bonded to 3 Si, 0.4 Å deep: 403.96", "Si bonded to 4 N, 0.7 Å deep: 106.92", "Si bonded to 4 N, 0.6 Å deep: 108.38", "N bonded to 4 Si, 1.9 Å deep: 404.13"], "structure": {"about": "In Å, with z along the outward normal. The atoms with lines are numbered, and the rest of the species and the slab's nearest atoms follow.", "cell_ang": [[11.558, 0.0, 0.0], [-1.572, 11.451, 0.0], [0.0, 0.0, 20.0]], "atoms": ["Al1 0.00 0.00 0.00", "C2 2.36 2.70 1.28", "C3 0.03 0.04 1.93", "N4 1.23 1.42 -1.15", "Si5 2.34 2.68 -0.56", "N6 -1.31 0.64 -1.12", "N7 3.79 4.33 -3.15", "N8 0.94 -3.32 -3.10", "C -2.77 -3.20 1.21", "H -2.50 -4.21 1.54", "H -3.80 -3.03 1.55", "H -2.12 -2.48 1.71", "H -0.71 -0.66 2.34", "H 1.00 -0.25 2.33", "H -0.22 1.03 2.32", "H 1.38 2.94 1.69", "H 3.06 3.48 1.60", "H 2.68 1.75 1.70", "Si -2.21 -0.36 -2.15", "Si -0.38 1.85 -1.84", "Si 3.63 4.18 -4.84", "N 1.82 4.19 -1.22", "N 3.91 2.37 -1.21", "Si -0.04 -2.25 -2.14", "Si 2.84 5.34 -2.09", "Si 4.92 3.53 -2.09", "Si 0.83 -3.46 -4.84", "Si 2.18 -4.07 -2.08", "Si 1.88 -0.11 -1.84", "N 0.81 -1.21 -1.12", "Si -2.68 -3.08 -0.63", "N 4.68 5.38 -5.52", "N 1.18 -5.24 -1.16", "N -0.45 1.70 -3.55", "N -1.01 -3.33 -1.12", "N 4.18 2.59 -5.29", "N 1.87 -2.26 -5.52", "N -3.16 -1.46 -1.12", "N 1.99 4.50 -5.29", "Si -0.44 -4.89 -1.23", "N -0.82 -3.13 -5.29", "N 1.37 -5.04 -5.29"]}, "run_times": ["the ground state of a slab in VASP, in PBEsol and then r²SCAN and then HSE06, with its answer to a field (109 atoms): 594 s on 16 vCPUs (AMD EPYC).", "a core hole of a slab in VASP, in PBEsol and then r²SCAN and then HSE06, 8 runs (109 atoms): 274 to 496 s each on 16 vCPUs (AMD EPYC, Intel Xeon)."]}